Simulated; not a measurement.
{"material": "amorphous Al₆₆Si₂₀Zr₁₄ oxide", "family": "silicate glasses and oxynitrides", "design": {"base": "Al", "second": "Zr", "second_percent": 14, "third": "Si", "third_percent": 20, "fourth": null, "fourth_percent": 0, "nitrogen": 0}, "nominal_atomic_percent": {"Al": 24.72, "O": 62.55, "Si": 7.49, "Zr": 5.24}, "method": "One cell of this glass, which learned potentials quenched from the melt and DFT then relaxed. One cell's values scatter about the glass's. Springs kept the hot anions from pairing. So fast a quench leaves more disorder than a real glass has, and the composition may really crystallise or unmix. VASP then calculated the cells in r²SCAN+rVV10 at one k-point, without spin. A cell counts as relaxed if no force is over 0.15 eV/Å. A learned potential proposes how the ions follow a strain or a field, and directions in which it slides are pinned. That can leave one cell's modulus a fifth too high. The moduli are Voigt's averages, an upper bound. Neighbours are counted within 1.32 times the cation's usual distance to its three nearest anions, and their means are over the cations. The mean bond length averages each kind of bond's median. The formation energy is from the elements' crystals and molecules, whose runs had their own cutoff and k-meshes, with no correction. The electrons' responses are plain r²SCAN's. The spectrum is of independent electrons on a finer mesh, with the empty bands raised by HSE06's shift. Tauc's line is fitted where α is 30,000 to 200,000 per cm, and no gap is given where it ends well below the cells' lowest transitions. The index is at 633 nm, from ε∞ in a finite field, with that spectrum's dispersion.", "check_against_measurements": {"summary": "Against measurements on dense films and bulk glasses of oxides and oxynitrides, this method's mean error, and its root-mean-square error in a change, were: density 1% low and 5% (45 cases); Young's modulus 18% low and 21% (29 cases); index 1% high and 3% (34 cases); dielectric constant κ 3% low and 37% (76 cases); Tauc gap 13% low and 23% (31 cases, and 1 with no value). Over amorphous materials of all sorts, they were 1% high and 2% for 50 bond lengths, and 1% high and 13% for 53 coordination numbers. No formation energy or thermal conductivity was compared.", "properties": {"density": {"bar": "met", "least_change_taken_as_resolved": "12%"}, "Young's modulus": {"bar": "missed, with an error in a change of 21% (23% among films), against a bar of 11% and 64% for predicting no change", "least_change_taken_as_resolved": "26%"}, "refractive index": {"bar": "missed, with an error in a change of 4.1% among films, against a bar of 3.5% and 19% for predicting no change", "least_change_taken_as_resolved": "7%"}, "dielectric constant κ": {"bar": "missed, with an error in a change of 37% (45% among films), against a bar of 15% and 90% for predicting no change", "least_change_taken_as_resolved": "45%"}, "Tauc gap": {"bar": "missed, with an error in a change of 23%, against a bar of 9% and 39% for predicting no change", "least_change_taken_as_resolved": "26%"}, "mean bond length": {"bar": "missed, with an error in a change of 2.7% among films, against a bar of 2% and 22% for predicting no change", "least_change_taken_as_resolved": "4%"}, "mean coordination number": {"bar": "missed, with an error in a change of 13% (15% among films), against a bar of 10% and 69% for predicting no change", "least_change_taken_as_resolved": "17%"}}}, "atoms_in_the_cell": {"Al": 24, "O": 60, "Si": 7, "Zr": 5}, "density_g_per_cm3": 3.393, "youngs_modulus_gpa": 117.481, "mean_coordination": 4.722, "mean_bond_length_angstrom": 1.847, "formation_energy_ev_per_atom": -3.226, "static_dielectric_constant": 9.053, "refractive_index": 1.722, "tauc_gap_ev": 5.696, "bulk_modulus_gpa": 100.589, "shear_modulus_gpa": 45.0, "electronic_dielectric_constant": 2.913, "hse06_gap_between_levels_at_gamma_ev": 5.098, "failures": [], "structure_from_the_learned_potential": {"cubic_cell_side_angstrom": 10.352, "positions_angstrom": {"Al": [[2.385, 3.092, 5.005], [6.711, 1.535, 1.005], [9.047, 4.292, 2.654], [8.173, 7.431, 0.105], [9.962, 3.845, 7.767], [5.107, 3.669, 0.209], [9.875, 2.383, 0.19], [10.307, 7.67, 7.614], [8.573, 10.103, 6.48], [5.964, 7.87, 6.333], [6.194, 10.271, 8.631], [3.666, 4.841, 3.019], [3.753, 3.62, 7.704], [1.707, 9.878, 2.439], [7.183, 2.962, 3.823], [5.234, 8.948, 0.819], [10.164, 5.434, 0.122], [7.522, 4.312, 9.436], [6.512, 5.894, 3.965], [4.984, 6.31, 0.187], [3.769, 5.656, 6.004], [4.286, 0.938, 6.429], [9.149, 9.636, 8.978], [2.058, 6.001, 8.849]], "O": [[3.457, 3.066, 3.52], [3.895, 3.083, 9.344], [0.793, 2.477, 7.573], [2.401, 4.859, 5.051], [1.393, 2.2, 10.132], [2.738, 5.021, 7.53], [9.08, 3.235, 9.212], [2.78, 0.674, 1.61], [3.72, 6.744, 9.303], [7.25, 4.549, 2.947], [7.627, 4.532, 7.686], [2.489, 7.635, 4.971], [4.458, 4.836, 1.397], [0.387, 5.178, 8.764], [5.068, 8.465, 4.736], [9.627, 3.738, 6.032], [8.899, 1.126, 5.497], [8.571, 1.448, 1.112], [9.621, 5.662, 3.542], [9.988, 3.96, 1.219], [4.024, 7.401, 1.343], [9.97, 9.376, 7.241], [5.248, 9.753, 2.395], [5.7, 8.728, 7.914], [4.335, 7.146, 6.715], [10.148, 8.034, 3.882], [8.165, 9.788, 2.833], [6.271, 0.064, 0.061], [1.558, 6.155, 0.298], [7.331, 9.051, 5.745], [6.748, 6.189, 5.784], [6.762, 3.532, 5.354], [10.313, 6.549, 6.318], [4.779, 5.568, 4.2], [6.782, 3.022, 0.107], [0.961, 2.214, 4.649], [5.168, 0.82, 4.873], [8.969, 2.845, 3.672], [7.826, 0.084, 8.073], [2.28, 5.933, 2.73], [2.874, 9.974, 3.841], [4.807, 2.034, 1.109], [2.261, 0.381, 8.512], [6.494, 1.649, 2.888], [8.398, 5.644, 10.182], [5.027, 4.524, 6.84], [3.993, 9.487, 9.969], [0.199, 0.257, 2.113], [6.351, 7.593, 0.363], [9.315, 7.066, 1.468], [7.446, 7.295, 3.396], [5.003, 1.031, 8.01], [3.429, 9.712, 6.361], [10.066, 0.725, 9.374], [3.36, 2.452, 6.363], [5.824, 5.055, 9.642], [1.631, 7.645, 8.193], [1.646, 8.343, 1.734], [8.723, 9.316, 0.373], [9.085, 7.805, 8.914]], "Si": [[2.413, 6.993, 1.485], [9.08, 10.301, 1.626], [1.022, 1.397, 8.697], [9.059, 7.201, 3.056], [6.619, 4.658, 6.482], [3.471, 8.889, 4.939], [9.782, 2.435, 5.1]], "Zr": [[4.242, 1.233, 2.948], [3.377, 1.164, 10.091], [3.538, 8.472, 8.217], [0.909, 6.451, 4.672], [6.572, 9.779, 3.96]]}}, "structure_relaxed_by_dft": {"cubic_cell_side_angstrom": 10.342, "positions_angstrom": {"Al": [[2.379, 3.083, 5.006], [6.706, 1.533, 1.005], [9.019, 4.293, 2.634], [8.164, 7.423, 0.104], [9.943, 3.854, 7.753], [5.103, 3.667, 0.208], [9.871, 2.381, 0.193], [10.298, 7.66, 7.604], [8.567, 10.091, 6.472], [5.958, 7.865, 6.333], [6.198, 10.262, 8.635], [3.657, 4.83, 3.014], [3.75, 3.623, 7.694], [1.707, 9.871, 2.444], [7.165, 2.957, 3.822], [5.235, 8.94, 0.829], [10.155, 5.437, 0.125], [7.514, 4.308, 9.428], [6.488, 5.901, 3.946], [4.984, 6.304, 0.192], [3.757, 5.663, 5.986], [4.281, 0.937, 6.431], [9.148, 9.625, 8.972], [2.053, 5.996, 8.839]], "O": [[3.452, 3.063, 3.521], [3.901, 3.079, 9.331], [0.79, 2.486, 7.559], [2.394, 4.845, 5.046], [1.399, 2.201, 10.114], [2.732, 5.021, 7.519], [9.073, 3.232, 9.201], [2.778, 0.676, 1.613], [3.711, 6.736, 9.306], [7.225, 4.544, 2.944], [7.626, 4.536, 7.677], [2.49, 7.603, 4.976], [4.456, 4.829, 1.4], [0.378, 5.186, 8.75], [5.067, 8.458, 4.735], [9.618, 3.737, 6.014], [8.876, 1.123, 5.48], [8.561, 1.449, 1.108], [9.596, 5.654, 3.534], [9.985, 3.959, 1.217], [4.026, 7.395, 1.352], [9.965, 9.368, 7.232], [5.245, 9.74, 2.402], [5.704, 8.717, 7.921], [4.331, 7.145, 6.713], [10.148, 8.027, 3.878], [8.169, 9.774, 2.836], [6.276, 0.061, 0.07], [1.557, 6.145, 0.297], [7.325, 9.035, 5.746], [6.737, 6.185, 5.767], [6.756, 3.514, 5.359], [10.29, 6.533, 6.313], [4.76, 5.571, 4.197], [6.779, 3.022, 0.109], [0.959, 2.196, 4.637], [5.163, 0.822, 4.876], [8.952, 2.847, 3.657], [7.826, 0.088, 8.065], [2.272, 5.919, 2.725], [2.869, 9.956, 3.843], [4.805, 2.028, 1.108], [2.271, 0.383, 8.497], [6.484, 1.643, 2.886], [8.386, 5.637, 10.178], [5.016, 4.525, 6.827], [3.997, 9.481, 9.968], [0.207, 0.272, 2.101], [6.35, 7.586, 0.368], [9.323, 7.059, 1.459], [7.434, 7.29, 3.381], [5.012, 1.03, 8.004], [3.427, 9.702, 6.361], [10.067, 0.72, 9.37], [3.354, 2.449, 6.363], [5.816, 5.052, 9.625], [1.63, 7.64, 8.183], [1.647, 8.341, 1.722], [8.72, 9.3, 0.373], [9.076, 7.794, 8.902]], "Si": [[2.412, 6.984, 1.483], [9.075, 10.294, 1.625], [1.023, 1.395, 8.675], [9.051, 7.201, 3.046], [6.611, 4.656, 6.475], [3.466, 8.868, 4.942], [9.767, 2.43, 5.08]], "Zr": [[4.236, 1.231, 2.953], [3.371, 1.17, 10.085], [3.539, 8.464, 8.218], [0.899, 6.421, 4.669], [6.568, 9.779, 3.964]]}}, "run_times": ["melt and quench on the learned potential PET-MAD-S 1.6 (with VASP's single points, to correct its pressure), 6 runs (96 to 99 atoms): 5,850 to 7,391 s each on 4 vCPUs (AMD EPYC).", "r²SCAN+rVV10 relaxation in VASP, 6 runs (96 to 99 atoms): 222 to 340 s each on 16 vCPUs (AMD EPYC, Intel Xeon).", "r²SCAN response to a field in VASP, 4 runs (96 to 99 atoms): 483 to 1,253 s each on 16 vCPUs (AMD EPYC, Intel Xeon).", "r²SCAN+rVV10 force constants in VASP, 4 runs (96 to 99 atoms): 484 to 633 s each on 16 vCPUs (AMD EPYC, Intel Xeon).", "r²SCAN+rVV10 elastic constants in VASP, 6 runs (96 to 99 atoms): 446 to 1,005 s each on 16 vCPUs (AMD EPYC, Intel Xeon).", "HSE06 levels in VASP, 4 runs (96 to 99 atoms): 153 to 202 s each on 16 vCPUs (AMD EPYC).", "r²SCAN optical spectrum in VASP, 4 runs (96 to 99 atoms): 430 to 691 s each on 16 vCPUs (AMD EPYC, Intel Xeon)."]}